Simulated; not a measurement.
{"formula": "Cs2GdYO4", "space_group": "P-3m1", "property": "magnetic ground state among collinear orders", "method": {"name": "r²SCAN", "program": "dft", "known_error": "On compounds whose moments are Gd's in our tests, it told rightly whether a magnet has a net moment or is an antiferromagnet in 74 of 88, and gave a net moment to 14 of the 68 antiferromagnets. Its competing phases and elements may have used any of our builds. Put on one zero, their energies agreed within 0.13 meV per atom in nine of ten, but about one magnetic run in fifty ended in another state."}, "notes": ["The moments are spins alone, and a site's is that within a sphere whose radius is about 0.4 of its atom's shortest bond.", "The gap in r²SCAN is typically 20 to 30% too narrow, by our tests.", "The nearest spins form triangles, whose three spins can't all be opposed. So a non-collinear order, which this search leaves out, may be lower."], "caution": "Some of these results are doubtful; see the notes after them.", "structure": {"cell": {"a": 3.561, "c": 13.677}, "sites": [["Cs", "2d", "1/3", "2/3", 0.2511], ["Gd", "1a", 0, 0, 0], ["Y", "1b", 0, 0, 0.5], ["O", "2d", "1/3", "2/3", 0.5815], ["O", "2d", "1/3", "2/3", 0.9158]], "relaxed_in": "r²SCAN", "starting_structure": "a calculated one from the Open Quantum Materials Database"}, "values": {"magnetic_order": "antiferromagnetic", "kind_of_order_is_decided_in_this_method": true, "net_moment_μB_per_formula_unit": 0.0, "site_moments_μB": {"Gd": [6.87, -6.87]}, "list_of_orders": [{"order": "the ground state's order (spins opposed in 2/3 of the Gd–Gd pairs at 3.56 Å, 2/3 at 6.17 Å and all at 13.68 Å)", "energy_meV_per_magnetic_atom": -4.2}, {"order": "spins opposed in 2/3 of the Gd–Gd pairs at 3.56 Å, 2/3 at 6.17 Å and none at 13.68 Å", "energy_meV_per_magnetic_atom": -4.2}, {"order": "spins opposed in 2/3 of the Gd–Gd pairs at 3.56 Å, 1/3 at 6.17 Å and none at 13.68 Å", "energy_meV_per_magnetic_atom": -4.1}, {"order": "spins opposed in 1/3 of the Gd–Gd pairs at 3.56 Å, 2/3 at 6.17 Å and none at 13.68 Å", "energy_meV_per_magnetic_atom": -2.1}, {"order": "parallel spins", "energy_meV_per_magnetic_atom": 0}]}, "ground_state": {"method": "r²SCAN", "program": "dft", "energy_above_hull_meV_per_atom": 2}, "notes_on_the_results": {"notes": ["By their coarse meshes of k-points, the list's energies can be several meV off.", "Spins are opposed in 2/3 of the Gd–Gd pairs at 3.56 Å. The spins form alternating (011) layers, 3.0 Å apart.", "This is the lowest state found from six collinear starts. The list's distances and energies, per Gd, are from rougher runs with fewer k-points, on the structure relaxed from parallel spins. With the full k-points, and relaxed only where that promised a gain, this state lies 4.2 meV per Gd below parallel spins. Relaxing this order promised next to no gain, so its structure is the one to which the parallel start relaxed. The list leaves out further states, from 0.0 up."]}}